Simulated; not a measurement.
{"formula": "Ca5TaN5", "space_group": "Pbcm", "property": "spin–orbit splittings at the band edges", "method": {"name": "r²SCAN with spin–orbit coupling", "program": "dft", "known_error": "In our tests on 11 semiconductors with no atom heavier than tellurium, r²SCAN's split-off energies were typically 5% under the measured ones (in Carrier and Wei, arXiv:cond-mat/0403409), while its gaps are usually too narrow, and its spin splittings have had only one test against measurement (Sakano et al., arXiv:1205.3005)."}, "notes": ["The bands, and so the gap, were made self-consistent with spin–orbit coupling, with no atom moved.", "The crystal has an inversion, which with time reversal keeps every level twofold, so no band's spins are split.", "Coordinates of k are in the reciprocal axes of the conventional cell.", "The remaining notes are on the crystal's structure and ground state.", "The gap in r²SCAN is typically 20 to 30% too narrow, by our tests."], "values": {"r²SCAN_gap_without_the_coupling_eV": 1.98, "r²SCAN_gap_with_the_coupling_eV": 1.98, "valence_top_at": "zone-boundary point k = (0.5, 0, 0)", "conduction_bottom_at": "Γ", "valence_spin_splitting_meV": 0, "valence_spin_splitting_coefficient_α_eV_Å": 0, "conduction_spin_splitting_meV": 0, "conduction_spin_splitting_coefficient_α_eV_Å": 0}, "structure": {"cell": {"a": 6.134, "b": 16.931, "c": 6.88}, "sites": [["Ca", "4c", 0.0287, 0.25, 0], ["Ca", "4d", 0.177, 0.0806, 0.25], ["Ca", "4d", 0.4966, 0.2351, 0.25], ["Ca", "8e", 0.3099, 0.5798, 0.0059], ["Ta", "4d", 0.2601, 0.4066, 0.25], ["N", "4d", 0.0403, 0.9431, 0.25], ["N", "4d", 0.1517, 0.676, 0.25], ["N", "4d", 0.4635, 0.4935, 0.25], ["N", "8e", 0.3423, 0.1569, 0.5221]], "relaxed_in": "r²SCAN", "starting_structure": "a guess, made by putting other elements into another crystal's structure, and relaxing or resizing it with learned potentials"}, "ground_state": {"method": "r²SCAN", "program": "dft", "energy_above_hull_meV_per_atom": 0, "magnetic_order": "none"}, "notes_on_the_results": {"notes": ["Without the coupling, neither edge is a threefold level that lies clear of the other bands, so no split-off energy is given."]}, "run_times": {"this_property": ["r²SCAN+SOC single point with band energies (44 atoms, 18 k-points, with a search for the band edges over many further k-points): 66 s on 16 vCPUs (AMD EPYC)."]}}